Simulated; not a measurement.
{"series": "Light impurities in VC, between the sites", "what_changes": "the guest", "about": "These values are gathered from the members' own records, and the series may have further members that aren't given here. A pair of members is compared in the methods that have both. The methods disagree on it if two put it in opposite orders, each by more than any stated margin, and it's otherwise too close to tell if one is within that margin. Signs are counted likewise. A percentage is null where the mean size is within the margin. Agreement between methods doesn't show that they're right.", "quantities": [{"quantity": "the static solution energy from the guest's element, in eV", "methods_and_checks": ["Calculated in VASP, in an ideal crystal, at r²SCAN's structures, which began from learned potentials' searches. The other methods are single points. We found no sound measurement for this sort of guest and host, so these values are unchecked."], "members": [{"member": "H", "note": "The guest's element is taken as H₂ gas. Its own record lists a doubt.", "r²SCAN": 1.67, "r²SCAN+rVV10": 1.66, "PBEsol": 1.52, "RPBE": 1.71}, {"member": "B", "note": "The guest's element is taken as α-rhombohedral B. Its own record lists a doubt.", "r²SCAN": 1.78, "r²SCAN+rVV10": 1.8, "PBEsol": 1.59, "RPBE": 1.57}, {"member": "N", "note": "The guest's element is taken as N₂ gas. In its lowest form the guest has taken a host atom's site, and pushed that atom out. Its own record lists a doubt.", "r²SCAN": 2.56, "r²SCAN+rVV10": 2.47, "PBEsol": 2.19, "RPBE": 2.77}, {"member": "O", "note": "The guest's element is taken as O₂ gas. In its lowest form the guest has taken a host atom's site, and pushed that atom out. Its own record lists a doubt.", "r²SCAN": 0.23, "r²SCAN+rVV10": 0.18, "PBEsol": 0.22, "RPBE": 0.56}, {"member": "F", "note": "The guest's element is taken as F₂ gas. In its lowest form the guest has taken a host atom's site, and pushed that atom out. Its own record lists a doubt.", "r²SCAN+rVV10": -0.09, "PBEsol": 0.19, "RPBE": 0.25}, {"member": "Cl", "note": "The guest's element is taken as Cl₂ gas. In its lowest form the guest has taken a host atom's site, and pushed that atom out. In the lowest interstitial at least one of the host's atoms has left its own site, which may take a high barrier. The values assume that such an atom stays near, though it may go off altogether and leave the guest with a vacancy. By the quicker settings, the guest in the undisturbed crystal lies about 6.4 eV higher, and would have a higher solution energy, a stronger binding to vacancies and perhaps a lower barrier, by up to that much. Its own record lists a doubt.", "r²SCAN": 5.4, "r²SCAN+rVV10": 5.32, "PBEsol": 5.2, "RPBE": 5.47}]}, {"quantity": "the static migration barrier in the easiest direction, in eV", "methods_and_checks": [{"for": ["H"], "about": "Calculated in VASP, in an ideal crystal, at r²SCAN's structures, which began from learned potentials' searches. The other methods are single points. A check against measurements of hydrogen in compounds had too few cases for a verdict."}, {"for": ["B", "N", "O"], "about": "Calculated in VASP, in an ideal crystal, at r²SCAN's structures, which began from learned potentials' searches. The other methods are single points. A check against measurements of B, C, N or O in compounds had too few cases for a verdict."}, {"for": ["F", "Cl"], "about": "Calculated in VASP, in an ideal crystal, at r²SCAN's structures, which began from learned potentials' searches. The other methods are single points. We found no sound measurement for this sort of guest and host, so these values are unchecked."}], "members": [{"member": "H", "note": "With vacancies in equilibrium, r²SCAN has at most about 10^-18 of the guests as interstitials at 400 °C. Its own record lists a doubt.", "r²SCAN": 0.39, "r²SCAN+rVV10": 0.39, "PBEsol": 0.3, "RPBE": 0.36}, {"member": "B", "note": "With vacancies in equilibrium, r²SCAN has at most about 10^-11 of the guests as interstitials at 400 °C. Its own record lists a doubt.", "r²SCAN": 2.24, "r²SCAN+rVV10": 2.28, "PBEsol": 2.51, "RPBE": 2.19}, {"member": "N", "note": "In its lowest form the guest has taken a host atom's site, and pushed that atom out. With vacancies in equilibrium, r²SCAN has at most about 10^-27 of the guests as interstitials at 400 °C. Its own record lists a doubt.", "r²SCAN": 2.28, "r²SCAN+rVV10": 2.3, "PBEsol": 2.36, "RPBE": 2.19}, {"member": "O", "note": "In its lowest form the guest has taken a host atom's site, and pushed that atom out. With vacancies in equilibrium, r²SCAN has at most about 10^-26 of the guests as interstitials at 400 °C. Its own record lists a doubt.", "r²SCAN": 3.94, "r²SCAN+rVV10": 3.91, "PBEsol": 3.83, "RPBE": 3.52}, {"member": "F", "note": "In its lowest form the guest has taken a host atom's site, and pushed that atom out. With vacancies in equilibrium, r²SCAN has at most about 10^-24 of the guests as interstitials at 400 °C. Its own record lists a doubt.", "r²SCAN": 4.0, "r²SCAN+rVV10": 4.16, "PBEsol": 3.84, "RPBE": 3.49}, {"member": "Cl", "note": "In its lowest form the guest has taken a host atom's site, and pushed that atom out. In the lowest interstitial at least one of the host's atoms has left its own site, which may take a high barrier. The values assume that such an atom stays near, though it may go off altogether and leave the guest with a vacancy. By the quicker settings, the guest in the undisturbed crystal lies about 6.4 eV higher, and would have a higher solution energy, a stronger binding to vacancies and perhaps a lower barrier, by up to that much. With vacancies in equilibrium, r²SCAN has at most about 10^-27 of the guests as interstitials at 400 °C. Its own record lists a doubt.", "r²SCAN": 4.89, "r²SCAN+rVV10": 5.04, "PBEsol": 4.46, "RPBE": 4.25}], "agreement": {"margin": 0.03, "all methods": {"on_each_member's_sign": {"agree": 6, "disagree": 0}, "on_each_pair's_order": {"agree": 13, "disagree": 1, "too_close_to_tell": 1}}, "r²SCAN+rVV10 against r²SCAN": {"on_each_member's_sign": {"agree": 6, "disagree": 0}, "on_each_pair's_order": {"agree": 14, "disagree": 0, "too_close_to_tell": 1}, "mean_difference": 0.0567, "mean_absolute_difference_as_percent_of_the_mean_size": 2.3, "mean_absolute_difference_in_changes_between_members_as_percent_of_their_mean_size": 4.8}, "PBEsol against r²SCAN": {"on_each_member's_sign": {"agree": 6, "disagree": 0}, "on_each_pair's_order": {"agree": 13, "disagree": 1, "too_close_to_tell": 1}, "mean_difference": -0.0733, "mean_absolute_difference_as_percent_of_the_mean_size": 6.4, "mean_absolute_difference_in_changes_between_members_as_percent_of_their_mean_size": 14.4}, "RPBE against r²SCAN": {"on_each_member's_sign": {"agree": 6, "disagree": 0}, "on_each_pair's_order": {"agree": 13, "disagree": 0, "too_close_to_tell": 2}, "mean_difference": -0.29, "mean_absolute_difference_as_percent_of_the_mean_size": 9.8, "mean_absolute_difference_in_changes_between_members_as_percent_of_their_mean_size": 16.2}}}, {"quantity": "log₁₀ of a lone interstitial's diffusivity in m²/s, in the fastest direction at 400 °C, by transition-state theory with the guest's own vibrations", "methods_and_checks": [{"for": ["H"], "about": "Calculated in VASP, in an ideal crystal, at r²SCAN's structures, which began from learned potentials' searches. The other methods are single points. A check against measurements of hydrogen in compounds had too few cases for a verdict."}, {"for": ["B", "N", "O"], "about": "Calculated in VASP, in an ideal crystal, at r²SCAN's structures, which began from learned potentials' searches. The other methods are single points. A check against measurements of B, C, N or O in compounds had too few cases for a verdict."}, {"for": ["F", "Cl"], "about": "Calculated in VASP, in an ideal crystal, at r²SCAN's structures, which began from learned potentials' searches. The other methods are single points. We found no sound measurement for this sort of guest and host, so these values are unchecked."}], "members": [{"member": "H", "note": "With vacancies in equilibrium, r²SCAN has at most about 10^-18 of the guests as interstitials at 400 °C. Its own record lists a doubt.", "r²SCAN": -8.6, "r²SCAN+rVV10": -8.6, "PBEsol": -8.3, "RPBE": -8.4}, {"member": "B", "note": "With vacancies in equilibrium, r²SCAN has at most about 10^-11 of the guests as interstitials at 400 °C. Its own record lists a doubt.", "r²SCAN": -23.2, "r²SCAN+rVV10": -23.6, "PBEsol": -25.3, "RPBE": -22.9}, {"member": "N", "note": "In its lowest form the guest has taken a host atom's site, and pushed that atom out. With vacancies in equilibrium, r²SCAN has at most about 10^-27 of the guests as interstitials at 400 °C. Its own record lists a doubt.", "r²SCAN": -24.4, "r²SCAN+rVV10": -24.6, "PBEsol": -24.9, "RPBE": -23.7}, {"member": "O", "note": "In its lowest form the guest has taken a host atom's site, and pushed that atom out. With vacancies in equilibrium, r²SCAN has at most about 10^-26 of the guests as interstitials at 400 °C. Its own record lists a doubt.", "r²SCAN": -36.8, "r²SCAN+rVV10": -36.7, "PBEsol": -35.5, "RPBE": -33.3}, {"member": "F", "note": "In its lowest form the guest has taken a host atom's site, and pushed that atom out. With vacancies in equilibrium, r²SCAN has at most about 10^-24 of the guests as interstitials at 400 °C. Its own record lists a doubt.", "r²SCAN": -36.4, "r²SCAN+rVV10": -37.6, "PBEsol": -35.1, "RPBE": -32.5}, {"member": "Cl", "note": "In its lowest form the guest has taken a host atom's site, and pushed that atom out. In the lowest interstitial at least one of the host's atoms has left its own site, which may take a high barrier. The values assume that such an atom stays near, though it may go off altogether and leave the guest with a vacancy. By the quicker settings, the guest in the undisturbed crystal lies about 6.4 eV higher, and would have a higher solution energy, a stronger binding to vacancies and perhaps a lower barrier, by up to that much. With vacancies in equilibrium, r²SCAN has at most about 10^-27 of the guests as interstitials at 400 °C. Its own record lists a doubt.", "r²SCAN": -42.8, "r²SCAN+rVV10": -43.9, "PBEsol": -39.9, "RPBE": -37.9}], "agreement": {"margin": 0.3, "all methods": {"on_each_member's_sign": {"agree": 6, "disagree": 0}, "on_each_pair's_order": {"agree": 13, "disagree": 2}}, "r²SCAN+rVV10 against r²SCAN": {"on_each_member's_sign": {"agree": 6, "disagree": 0}, "on_each_pair's_order": {"agree": 14, "disagree": 1}, "mean_difference": -0.467, "mean_absolute_difference_as_percent_of_the_mean_size": 1.7, "mean_absolute_difference_in_changes_between_members_as_percent_of_their_mean_size": 4.5}, "PBEsol against r²SCAN": {"on_each_member's_sign": {"agree": 6, "disagree": 0}, "on_each_pair's_order": {"agree": 14, "disagree": 1}, "mean_difference": 0.533, "mean_absolute_difference_as_percent_of_the_mean_size": 4.9, "mean_absolute_difference_in_changes_between_members_as_percent_of_their_mean_size": 14.0}, "RPBE against r²SCAN": {"on_each_member's_sign": {"agree": 6, "disagree": 0}, "on_each_pair's_order": {"agree": 15, "disagree": 0}, "mean_difference": 2.25, "mean_absolute_difference_as_percent_of_the_mean_size": 7.8, "mean_absolute_difference_in_changes_between_members_as_percent_of_their_mean_size": 16.6}}}]}